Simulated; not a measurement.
{"formula": "Lu2O2(O2)", "space_group": "C2/m", "property": "effective masses", "method": {"name": "r²SCAN without spin–orbit coupling or phonons, as the bare bands' conductivity masses, averaged over each edge's carriers at 300 K", "program": "The DFT code and BoltzTraP2 26.3.1"}, "notes": ["A carrier's mass is the harmonic mean over directions.", "The distance to the next band is the least at one k-point, among the states within 0.1 eV of the edge.", "r²SCAN puts lutetium's filled 4f level too high, so it may form the valence top here or mix into it, where a real crystal's doesn't.", "Coordinates of k are in the reciprocal axes of the conventional cell.", "The remaining notes are on the crystal's structure and ground state.", "The gap in r²SCAN is typically 20 to 30% too narrow, by our tests."], "caution": "Some of these results are doubtful; see the notes after them.", "structure": {"cell": {"a": 6.762, "b": 3.577, "c": 6.035, "beta": 95.77}, "sites": [["Lu", "4i", 0.1795, 0, 0.2278], ["O", "4i", 0.1454, 0, 0.8535], ["O", "4i", 0.4042, 0, 0.5478]], "relaxed_in": "r²SCAN", "starting_structure": "a calculated one from the Alexandria database"}, "values": {"electron_mass_mₑ": 3.6, "electron_masses_by_direction_mₑ": {"at 25° from c": 2.4, "along b": 4.6, "at 25° from the normal to the bc plane": 5.1}, "electron_density_of_states_mass_mₑ": 6.3, "effective_density_of_conduction_states_at_300_K_per_cm3": 3.9e+20, "conduction_bottom_at": "near k = (0.87, 0, 0.04)", "distance_to_the_next_conduction_band_eV": 0.34, "hole_mass_mₑ": 2.2, "hole_masses_by_direction_mₑ": {"normal to the bc plane": 1.2, "along b": 2.6, "along c": 5.7}, "hole_density_of_states_mass_mₑ": 3.9, "effective_density_of_valence_states_at_300_K_per_cm3": 2e+20, "valence_top_at": "near k = (0.92, 0, 0.18)", "distance_to_the_next_valence_band_eV": 0.02}, "ground_state": {"method": "r²SCAN", "program": "dft", "energy_above_hull_meV_per_atom": 25, "magnetic_order": "none"}, "notes_on_the_results": {"notes": ["HSE06 puts the conduction bottom at zone-boundary point k = (0, 0, 0.5), so the electrons' masses may differ from these."], "on_the_method": {"known_error": "We have no test on bands as narrow as its electrons', whose masses depend strongly on the functional, and whose real carriers often hop as small polarons, while in our tests the holes' masses of nine semiconductors were 13% off HSE06's."}}, "run_times": {"this_property": ["r²SCAN single point with band energies, 6 runs (6 atoms, 128 k-points): from 10 s (bands at 184 k-points) to 32 s (bands at 320 k-points) on 4 vCPUs, summing to 89 s.", "BoltzTraP2, band interpolation and Boltzmann transport (6 atoms, 4 bands, 684 irreducible k-points): 14 s on 4 vCPUs (AMD EPYC).", "Together these used 6.9 vCPU-minutes."]}}